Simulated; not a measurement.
{"formula": "CsMg4Mn6O15", "space_group": "Im-3m", "property": "electric field gradients and quadrupole couplings", "method": {"name": "r²SCAN+U (U = 1.7 eV on Mn)", "program": "dft", "known_error": "These runs use the DFT code's usual PAW data, as the ground state did."}, "notes": ["The gradients are for atoms at rest. Vzz is the tensor's principal value of largest size. A coupling is the size of eQVzz/h, for the isotope's tabulated quadrupole moment Q (Stone, IAEA, INDC(NDS)-0833, 2021). A site's number counts its element's sites in the structure's order.", "The gradients are those of the magnetic state, whose order, uneven filling of the orbitals or slight distortion can give a site a gradient or an asymmetry that the structure's symmetry forbids. Where it makes a site's atoms differ, the largest is given. An NQR line leaves out the hyperfine field of that order, which would split it.", "The remaining notes are on the crystal's structure and ground state.", "r²SCAN+U can choose the wrong magnetic order, or give one to a crystal that really has none."], "caution": "Some of these results are doubtful; see the notes after them.", "values": {"sites": {"Cs": {"Vzz_1e21_V_per_m2": 0.0}, "Mg": {"Vzz_1e21_V_per_m2": 1.15, "asymmetry": 0.0, "isotope": "25Mg", "quadrupole_coupling_size_MHz": 5.53, "highest_NQR_line_MHz": 1.66}, "Mn": {"Vzz_1e21_V_per_m2": 2.08, "asymmetry": 0.0, "Vzz_axis": "along ⟨100⟩ (towards a neighbouring O)", "isotope": "55Mn", "quadrupole_coupling_size_MHz": 16.6, "highest_NQR_line_MHz": 4.98}, "O1": {"Vzz_1e21_V_per_m2": -11.6, "asymmetry": 0.0, "isotope": "17O", "quadrupole_coupling_size_MHz": 7.16, "highest_NQR_line_MHz": 2.15}, "O2": {"Vzz_1e21_V_per_m2": -4.7, "asymmetry": 0.84, "isotope": "17O", "quadrupole_coupling_size_MHz": 2.91, "highest_NQR_line_MHz": 0.79}}}, "structure": {"cell": {"a": 8.319}, "sites": [["Cs", "2a", 0, 0, 0], ["Mg", "8c", 0.25, 0.25, 0.25], ["Mn", "12d", 0.25, 0, 0.5], ["O", "6b", 0, 0.5, 0.5], ["O", "24h", 0, 0.2707, 0.2707]], "relaxed_in": "r²SCAN+U (U = 1.7 eV on Mn)", "starting_structure": "a calculated one from the Materials Cloud three-dimensional crystals database, as copied in the data set Massive Atomic Diversity"}, "ground_state": {"method": "r²SCAN+U", "program": "dft", "energy_above_hull_meV_per_atom": 0, "magnetic_order": "ferromagnetic"}, "notes_on_the_results": {"notes": ["Among the atoms of Mn, Vzz lies along 3 different directions.", "By Löwdin's projections in the DFT code, Mn's d orbitals hold 5.03 electrons, and dxy + dx²−y² − (dxz + dyz)/2 − dz² is −0.17, with z along the axis of Vzz. These counts move charge from anions to cations, so they compare only between sites with like neighbours, and to about 0.03 electron. A positive imbalance makes Vzz more positive, but uneven p orbitals, which aren't counted, often outweigh it.", "At Mg, O1 and O2, a coarser mesh of k-points may change the gradient by up to a quarter, or by 0.04 × 10²¹ V/m² where it is small.", "Where the asymmetry is near 1, Vzz's sign and axis say little.", "The remaining notes are on the crystal's structure and ground state.", "The electrons with a U may settle in several states, and this is the lowest that a search found in this cell.", "The crystal comes out as a metal with its U, which suits insulators: a U favours moments, and an order of charges or orbitals that would open a gap can be missed."]}, "run_times": {"this_property": ["r²SCAN+U single point with electric field gradients (26 atoms, 7×7×7 k-mesh, spin-polarised): 98 s on 4 vCPUs (Intel Xeon).", "r²SCAN+U single point with electric field gradients on a coarser k-mesh as a check (26 atoms, 6×6×6 k-mesh, spin-polarised): 1.8 min on 4 vCPUs (Intel Xeon).", "r²SCAN+U single point (26 atoms, 6×6×6 k-mesh, spin-polarised): 24 s on 16 vCPUs (AMD EPYC).", "Together these used 20 vCPU-minutes."]}}